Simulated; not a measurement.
{"formula": "Gd2SBr2", "space_group": "R-3m", "property": "altermagnetism and spin splitting", "method": {"name": "r²SCAN+rVV10", "program": "dft", "known_error": "Its classing of a given order agreed with a second analysis for all 137 antiferromagnets in our tests, so it is as sure as the calculated order and structure."}, "notes": ["These values belong to the calculated collinear order, which may well not be the real one, and another order would have others.", "The remaining notes are on the crystal's structure and ground state.", "Without a U, r²SCAN+rVV10 can turn an insulating oxide or halide with moments into a metal."], "caution": "The crystal's structure or ground state is in some doubt; see the notes after the results.", "structure": {"cell": {"a": 3.983, "c": 29.143}, "sites": [["Gd", "6c", 0, 0, 0.3838], ["S", "3a", 0, 0, 0], ["Br", "6c", 0, 0, 0.2199]], "relaxed_in": "r²SCAN+rVV10", "starting_structure": "a calculated one from the Alexandria database"}, "values": {"is_altermagnet": false, "largest_spin_moment_within_a_sphere_μB": 7.04}, "ground_state": {"method": "r²SCAN+rVV10", "program": "dft", "energy_above_hull_meV_per_atom": 0, "magnetic_order": "antiferromagnetic"}, "notes_on_the_results": {"notes": ["In the calculated order, spins are opposed in 1/3 of the Gd–Gd pairs at 3.73 Å and in 2/3 at 3.98 Å. The real crystal's pattern can be another.", "It isn't an altermagnet, since a translation takes one spin's atoms to the other's, which makes the two spins' bands the same at every k-point. None of the orders that were searched is one.", "The remaining notes are on the crystal's structure and ground state.", "In its magnetic order, a distortion strains the crystal by up to 0.8% and shifts atoms by up to 0.01 Å, which is averaged out in the structure that is given.", "r²SCAN+rVV10 can choose the wrong magnetic order in a metal."]}}